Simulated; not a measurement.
{"formula": "Ti6MnBi2", "space_group": "P-62m", "property": "plasma frequency and Fermi velocity", "method": {"name": "r²SCAN", "program": "The DFT code and BoltzTraP2 26.3.1", "known_error": "In our tests on 28 metals, its plasma frequencies missed the measured ones by 13% in the median and were mostly too high, most of all in the magnets Fe and FeSn, at 1.7 and 2.6 times the measured."}, "notes": ["BoltzTraP2 interpolated the bands from 756 irreducible k-points. The sums over the Fermi surface are at 300 K, without spin–orbit coupling, averaged over magnetic domains. The plasma frequency is Drude's, unscreened. All electrons are taken to have one mean free path λ, which isn't calculated. Correlations that make electrons heavier are left out.", "These are the figures of the magnetic order that is given, and can change much with that order.", "The remaining notes are on the crystal's structure and ground state.", "A non-collinear magnetic order, of which none was calculated, may be lower.", "r²SCAN can give a metal moments that are too large, or that the real one lacks, and can choose the wrong order."], "caution": "The crystal's structure or ground state is in some doubt; see the notes after the results.", "values": {"plasma_frequency_eV": 1.76, "rms_fermi_velocity_1e5_m_per_s": 1.92, "resistivity_times_mean_free_path_1e-16_ohm_m2": 32.4, "lowest_plasma_frequency_eV": 0.84, "highest_plasma_frequency_eV": 2.8, "resistivity_times_mean_free_path_along_best_axis_1e-16_ohm_m2": 13.1, "resistivity_times_mean_free_path_along_worst_axis_1e-16_ohm_m2": 121}, "structure": {"cell": {"a": 7.391, "c": 3.549}, "sites": [["Ti", "3f", 0.3753, 0, 0], ["Ti", "3g", 0.7661, 0, 0.5], ["Mn", "1a", 0, 0, 0], ["Bi", "2d", "1/3", "2/3", 0.5]], "relaxed_in": "r²SCAN", "starting_structure": "a calculated one from the Open Quantum Materials Database"}, "ground_state": {"method": "r²SCAN", "program": "dft", "energy_above_hull_meV_per_atom": 77, "magnetic_order": "antiferromagnetic"}, "notes_on_the_results": {"notes": ["The plasma frequency is 0.84 eV in the ab plane and 2.80 along c, with a root mean square of 1.76. On their own k-mesh, these sums have 0.60 states per eV and atom at the Fermi level.", "The resistivity times λ is 121 × 10⁻¹⁶ Ω m² in the ab plane and 13.1 along c, with a harmonic mean of 32.4.", "The remaining notes are on the crystal's structure and ground state.", "In its magnetic order, a distortion shifts atoms by up to 0.01 Å, which is averaged out in the structure that is given."]}, "run_times": {"this_property": ["r²SCAN single point with band energies, 8 runs (18 atoms, 264 k-points, spin-polarised): from 58 s (bands at 54 k-points) to 4.3 min (bands at 320 k-points) on 16 vCPUs (AMD EPYC), summing to 19 min.", "BoltzTraP2, band interpolation and Boltzmann transport, 4 runs (18 atoms): from 5 s (28 bands, 54 irreducible k-points) to 9 s (28 bands, 756 irreducible k-points) on 4 vCPUs (AMD EPYC), summing to 26 s.", "Together these used 5.1 vCPU-hours."]}}